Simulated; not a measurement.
{"formula": "TmP5", "space_group": "P2_1/m", "property": "Bader charges", "method": {"name": "r²SCAN, with Bader's analysis of the density", "program": "our DFT code", "known_error": "In our tests on ten compounds of lanthanides with 4f in the core, our DFT code's charge on the lanthanide was 0.03 to 0.08 e higher than VASP's, and no other element's differed by more."}, "notes": ["Sites are numbered by element in the order of the structure's list, and are given only where an element's atoms differ by 0.05 e or more.", "A Bader charge is not an oxidation state: in a salt it's usually smaller, and in an alloy it also counts how the atoms share the space.", "Our own script averages the atoms' charges, and gives any maximum of the density on a bond between two like atoms of a non-metal or metalloid to those atoms.", "The remaining notes are on the crystal's structure and ground state.", "Tm is calculated as trivalent, with its 4f electrons held in the core, so their moment and levels are left out. Its PAW file is pslibrary's, regenerated with an added f projector that was set by agreement with VASP.", "Tm's empty 4f level may really lie below the conduction band, and narrow the gap."], "caution": "The crystal's structure or ground state is in some doubt; see the notes after the results.", "values": {"mean_charges_e": {"Tm": 1.83, "P": -0.37}, "charges_of_unlike_sites_e": {"P1": -0.49, "P2": -0.47, "P3": -0.2}, "mean_basin_volumes_Å3": {"Tm": 15.7, "P": 20.7}}, "structure": {"cell": {"a": 4.926, "b": 9.335, "c": 5.314, "beta": 102.45}, "sites": [["Tm", "2e", 0.0014, 0.25, 0.3474], ["P", "2e", 0.275, 0.25, 0.8916], ["P", "4f", 0.285, 0.5286, 0.4041], ["P", "4f", 0.3841, 0.5929, 0.0437]], "relaxed_in": "r²SCAN", "starting_structure": "a calculated one from the Materials Project"}, "ground_state": {"method": "r²SCAN", "program": "our DFT code", "energy_above_hull_meV_per_atom": 0, "magnetic_order_without_4f_moments": "none"}, "notes_on_the_results": {"notes": ["The remaining notes are on the crystal's structure and ground state.", "In r²SCAN, a gap as narrow as this crystal's is often half the real one, or less."]}, "run_times": {"this_property": ["Our DFT code, r²SCAN single point with Bader charges (12 atoms, 168 k-points): 21 s on 4 vCPUs (AMD EPYC)."]}}